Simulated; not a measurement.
{"formula": "AgInTe2", "space_group": "I-42d", "property": "the electronic and static permittivities, Born charges and optical vibrations at Γ", "method": {"name": "the dielectric response, starting from the crystal as relaxed in r²SCAN+D4", "program": "our DFT code", "as_run": ["Our DFT code calculated the response to a field by perturbation theory in r²SCAN, and the vibrations at Γ from displacements in r²SCAN+D4, for the relaxed crystal."], "in_general": "Perturbation theory gives the electronic permittivity and, except in most magnets, the Born charges. Where it can't take the ground state's functional, another stands in. Harmonic vibrations give the ions' part. Against measurements, r²SCAN's electronic permittivity was typically 5% off (HSE06's 2%), at worst 31% high or 66% low, and the top frequency 3%. Across 120 crystals, r²SCAN's static permittivity was typically 4% off below 20, and 21% above. Our DFT code gives the electrons' response and force constants. A repeat uses VASP. Our own scripts take slopes where runs give only forces or Berry phases, impose symmetry and sum rules, find the modes, and apply Gonze and Lee's formulas.", "caveats": ["In our tests r²SCAN's ε∞ was 7% above measurement in GaAs, but 29% in Cu₂O, whose band edge has d states."]}, "notes": ["Our DFT code calculated the response to a field by perturbation theory in r²SCAN, and the vibrations at Γ from displacements in r²SCAN+D4, for the relaxed crystal."], "caution": "Some of these results are doubtful; see the notes after them.", "structure": {"cell": {"a": 6.494, "c": 12.765}, "sites": [["Ag", "4a", 0, 0, 0], ["In", "4b", 0, 0, 0.5], ["Te", "8d", 0.2466, 0.25, 0.125]], "relaxed_in": "r²SCAN+D4", "starting_structure": "a measured one from the Crystallography Open Database"}, "values": {"electronic_permittivity": null, "static_permittivity": null, "refractive_index": null, "birefringence": null, "lowest_optical_vibration_at_Γ_in_cm⁻¹": null, "highest_vibration_at_Γ_without_the_longitudinal_shift_in_cm⁻¹": null, "highest_vibration_at_Γ_with_the_longitudinal_shift_in_cm⁻¹": null}, "notes_on_the_results": {"notes": ["This tool's values are printed only as calculated, and are too unsure to count as results. The response to a field didn't converge with the k-points. Our DFT code puts the error of ε∞ at 2.5.", "Electronic permittivity ε∞, with the ions held: 9.68 in the plane of a and b and 10.00 along c, with a mean of 9.79. Well below the gap and above the vibrations, the mean gives a refractive index of 3.129, and the birefringence is 0.051, with the higher index for a field along c. In r²SCAN, whose gaps are usually too narrow, the least direct gap is only 0.58 eV, so the index and the figures that follow from it may be too large. In our tests r²SCAN's ε∞ was 7% above measurement in GaAs, but 29% in Cu₂O, whose band edge has d states.", "Born charges in e, as means over directions: Ag +1.18, In +2.79, Te −1.98 (principal values −2.73, −1.73 and −1.49).", "Static permittivity, with the ions free and the cell held: 11.9 in the plane of a and b and 12.8 along c, with a mean of 12.2. Of the 2.42 that the ions add to the mean, 1.00 comes from the vibration at 164 cm⁻¹ (kinetic energy 57% In and 42% Te), 0.44 from that at 129 cm⁻¹ (56% Te and 38% Ag) and 0.44 from that at 166 cm⁻¹ (58% Te and 41% In). The lowest vibration that adds 0.1 or more is at 103 cm⁻¹ (69% Ag, 17% In and 14% Te), and adds 0.13. The polar vibrations' mean frequency, weighted by what each adds and taken over inverse squares, is 145 cm⁻¹. That leaves out those under 103 cm⁻¹, which together add only 0.06.", "Optical vibrations at Γ, without the longitudinal shift, in cm⁻¹: 28* (×2), 43*, 51, 52* (×2), 103* (×2), 116, 119, 123, 129*, 132* (×2), 135, 164* (×2), 166*, 166* (×2), 167. Those marked * are infrared-active. The lowest one's kinetic energy is 53% Ag and 39% Te, and the highest one's 52% In and 47% Te. With the field that a long polar wave brings, the highest frequency in any direction is 178 cm⁻¹, and that vibration's kinetic energy is 53% Te and 47% In."], "on_the_method": {"caveats": ["This tool's values are printed only as calculated, and are too unsure to count as results.", "In r²SCAN, whose gaps are usually too narrow, the least direct gap is only 0.58 eV, so the index and the figures that follow from it may be too large."]}}, "run_times": {"this_calculation": ["Our DFT code, r²SCAN+D4 finite-difference Γ-point phonons with their ground state (8 atoms, 147 k-points): 65 s on 16 vCPUs (AMD EPYC).", "Our DFT code, r²SCAN DFPT permittivity and Born charges with their ground state, 2 runs (8 atoms): 3.5 min (147 k-points, 320-point k-mesh for the field's response in a reduced basis) and 18 min (600 k-points, 1,920-point k-mesh for the field's response in a reduced basis) on 16 vCPUs (AMD EPYC).", "Together these used 6.0 vCPU-hours."]}}